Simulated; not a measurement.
{"formula": "ZnInGaSe2S2", "space_group": "P1", "property": "piezoelectric response", "method": {"name": "r²SCAN, from the Berry phases and stresses of strained cells, the Born charges and the vibrations at Γ, at 0 K", "program": "dft", "known_error": "In our tests of r²SCAN on three crystals like wurtzite, d₃₃ was 2 to 20% from the measured one, and a soft crystal's coefficients, or those whose electrons' and atoms' parts largely cancel, can be much further off."}, "notes": ["The coefficients are the independent ones of one domain, in Voigt's notation, with x along a and y in the plane of a and b. e is for a held strain, and d for a free crystal.", "The remaining notes are on the crystal's structure and ground state.", "The gap in r²SCAN is typically 20 to 30% too narrow, by our tests."], "values": {"largest_longitudinal_e_C_per_m2": 0.26, "largest_longitudinal_d_pC_per_N": 4.0, "largest_shear_d_pC_per_N": 7.7, "size_of_hydrostatic_d_pC_per_N": 0.5, "largest_longitudinal_g_mV_m_per_N": 47.4, "largest_thickness_coupling_k2_percent": 0.9, "largest_shear_thickness_coupling_k2_percent": 1.6, "largest_clamped_film_e31f_C_per_m2": 0.21, "largest_harvesting_figure_GPa": 0.5, "e_C_per_m2": {"e11": -0.04, "e12": -0.02, "e13": -0.04, "e14": 0.14, "e15": -0.08, "e16": 0.01, "e21": 0.0, "e22": 0.01, "e23": 0.01, "e24": 0.07, "e25": 0.14, "e26": -0.01, "e31": -0.05, "e32": 0.05, "e33": 0.0, "e34": 0.01, "e35": -0.04, "e36": 0.21}, "d_pC_per_N": {"d11": -0.8, "d12": 0.4, "d13": 0.0, "d14": 4.0, "d15": -2.2, "d16": 0.4, "d21": -0.3, "d22": 0.4, "d23": 0.2, "d24": 2.1, "d25": 4.2, "d26": -0.2, "d31": -1.8, "d32": 1.8, "d33": 0.0, "d34": 0.5, "d35": -1.1, "d36": 6.8}}, "structure": {"cell": {"a": 5.621, "b": 5.655, "c": 6.658, "alpha": 114.23, "beta": 114.99, "gamma": 89.98}, "sites": [["Zn", "1a", 0, 0, 0], ["In", "1a", 0.5017, 0.485, 0.0029], ["Ga", "1a", 0.7406, 0.2396, 0.5015], ["Se", "1a", 0.105, 0.6188, 0.7211], ["Se", "1a", 0.9079, 0.8836, 0.2812], ["S", "1a", 0.3746, 0.3548, 0.2643], ["S", "1a", 0.6311, 0.1052, 0.7382]], "relaxed_in": "r²SCAN", "starting_structure": "a calculated one from the Open Quantum Materials Database"}, "ground_state": {"method": "r²SCAN", "program": "dft", "energy_above_hull_meV_per_atom": 18, "magnetic_order": "none"}, "notes_on_the_results": {"notes": ["Elastic constants, with the atoms free and no field: C₁₁ = 58.3, C₁₂ = 28.2, C₁₃ = 34.8, C₂₂ = 59.9, C₂₃ = 35.1, C₃₃ = 63.0, C₄₄ = 35.2, C₅₅ = 34.4 and C₆₆ = 30.4 GPa, among others.", "The longitudinal e is largest in size along (x, y, z) = (0.68, −0.44, 0.59), at −0.26 C/m². Of that, +0.57 comes from the electrons with the atoms held, and −0.83 from the atoms' shifts.", "A plate's most nearly longitudinal thickness vibration has a coupling k² of up to 0.9%, with the plate's normal along (x, y, z) = (0.74, −0.40, 0.54). Along it, the static permittivity with the cell held is 9.3, and the stiffness against stretching is 85 GPa. A shear thickness vibration's k² is up to 1.6%, with the normal along (x, y, z) = (0.14, −0.68, 0.72).", "In a film that its substrate holds in the plane, the transverse coefficient e₃₁,f, which is the charge on its faces for a stretch in the plane, is up to 0.21 C/m² in size, with the film's normal along (x, y, z) = (0.06, 0.00, 1.00). The harvesting figure e₃₁,f²/ε is up to 0.5 GPa, with the normal along (x, y, z) = (0.04, 0.04, 1.00), where the film's relative permittivity is 9.7.", "In size, the largest longitudinal d is 4.0 pC/N, along (x, y, z) = (0.71, −0.40, 0.58). The largest voltage coefficient g of a plate with electrodes on its faces, which is d over the free crystal's permittivity, both along its normal, is 47.4 mV m/N, along (x, y, z) = (0.71, −0.41, 0.58). The largest shear coefficient of any cut is 7.7 pC/N in size, with the field along (x, y, z) = (0.00, 0.03, 1.00), and the shear in the plane normal to the field. The hydrostatic coefficient, which is the polarisation that an equal pressure on all sides gives, is 0.5 pC/N in size."]}, "run_times": {"this_property": ["r²SCAN DFPT Γ-point phonons, permittivity and Born charges with their ground state (7 atoms, 100 k-points, 144-point k-mesh for the field's response in a reduced basis): 6.2 min on 16 vCPUs (AMD EPYC).", "r²SCAN single point with Berry-phase polarisation, 13 runs (7 atoms, 100 k-points): 20 to 48 s each on 4 vCPUs, summing to 7.9 min.", "Together these used 2.2 vCPU-hours."]}}